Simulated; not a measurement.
{"formula": "NiMn4O8", "space_group": "C2/m", "property": "lattice thermal conductivity", "of": {"temperature_K": 300}, "method": {"name": "the phonons' Boltzmann equation with three-phonon, four-phonon and isotope scattering but none by spins, and wave-like tunnelling between branches, on forces from r²SCAN+U", "program": "The DFT code, phono3py 4.13 and FourPhonon 1.3, with our own scripts for the force constants", "known_error": "In our test of r²SCAN near 300 K on 44 crystals that are bonded in three dimensions, it lay typically 13% above single crystals' measured values and 50% above polycrystals', and one in ten was off by a factor of 2. None of those was a metal or a magnet, or held hydrogen."}, "notes": ["The conductivity is a mean over directions, for the perfect lattice as it is at 0 K, whether or not that survives to this temperature.", "The force constants were fitted to the forces in 108 randomly displaced supercells, with Born charges found by perturbation theory with PBEsol+U, on the crystal as relaxed in that, with a U of 3.9 eV on Mn and 6.2 eV on Ni.", "The forces are those of the ferrimagnetic state that was calculated, at 0 K. Heat that the spins carry is left out, and so is their scattering of phonons. That scattering would lower the lattice's part, above all where the spins are disordered. In our test at 300 K, MnF₂, MnO and MnTe, and NiO and Fe₂O₃ with a U, came out at 0.7 to 1.4 times their measured conductivities, but Cr₂O₃ at 3.4 times.", "The strongest bonds set the cubic forces' share, which says little of a loosely held atom.", "The carriers' medians are weighted by the heat that each mode carries, and that of the free path needn't be the product of the other two. These medians follow whichever modes still carry the heat, so more scattering can raise them.", "The carriers' speed along a direction is only its part that way, and the figures that name no direction are of the mean.", "Branches are counted from the lowest at each wavevector.", "The phonons' mesh has 630 wavevectors, and a listed mode's share of the heat is that of all its equivalent wavevectors together. The modes nearest Γ also stand for the longer waves that the mesh misses, so their shares, and those of the lowest frequencies, depend on the mesh.", "Tunnelling between branches is in the conductivity, and is left out of the shares of the heat and of the medians.", "The crystal is taken as perfectly ordered, and any mixing of its elements on one kind of site, as in a solid solution, would usually lower the conductivity, and greatly if their masses differ widely.", "An element's sites are numbered in the order in which the structure lists them.", "The heat capacity and the diffusivity too are the vibrations' alone.", "Wavevectors q are in the reciprocal axes of the conventional cell.", "The remaining notes are on the crystal's structure and ground state.", "In our tests on oxides, the gap in r²SCAN with a U missed measured ones by 0.5 eV on average, and was about as often too wide as too narrow.", "r²SCAN+U can choose the wrong magnetic order, or give one to a crystal that really has none."], "caution": "The crystal's structure or ground state is in some doubt; see the notes after the results.", "structure": {"cell": {"a": 9.719, "b": 5.674, "c": 6.759, "beta": 128.57}, "sites": [["Ni", "2a", 0, 0, 0], ["Mn", "4h", 0, 0.2521, 0.5], ["Mn", "4i", 0.2714, 0, 0.0047], ["O", "4i", 0.0196, 0, 0.7073], ["O", "4i", 0.4997, 0, 0.6912], ["O", "8j", 0.2074, 0.2308, 0.1422]], "relaxed_in": "r²SCAN+U (U = 2.4 eV on Ni and 1.7 eV on Mn)", "starting_structure": "a calculated one from the Alexandria database"}, "values": {"conductivity_W_per_m_K": 15, "conductivity_by_axis_W_per_m_K": {"a": 6.4, "b": 25, "c": 9.3}, "principal_conductivities_W_per_m_K": [6.3, 12, 25], "isotopically_pure_conductivity_W_per_m_K": 15, "conductivity_in_100_nm_grains_W_per_m_K": 9.1, "conductivity_by_axis_within_one_100_nm_grain_W_per_m_K": {"a": 3.8, "b": 16, "c": 5.4}, "frequency_below_which_heat_is_carried_in_100_nm_grains_cm-1": {"50%": 119, "90%": 346}, "percent_of_heat_by_the_lowest_three_branches_in_100_nm_grains": 55, "lattice_thermal_diffusivity_mm2_per_s": 5.4, "isochoric_heat_capacity_MJ_per_m3_K": 2.67, "heat_carriers": {"median_free_path_nm": 42, "median_speed_km_per_s": 4.1, "median_lifetime_ps": 10, "percent_of_heat_capacity_that_carries_half_the_heat": 1.2}, "heat_carriers_along_the_best_direction": {"median_speed_km_per_s": 4.1, "median_lifetime_ps": 8.4, "percent_of_heat_capacity_that_carries_half_the_heat": 1.0}, "heat_carriers_along_the_worst_direction": {"median_speed_km_per_s": 2.4, "median_lifetime_ps": 18, "percent_of_heat_capacity_that_carries_half_the_heat": 0.34}, "frequency_below_which_heat_is_carried_cm-1": {"50%": 83, "90%": 293}, "percent_of_heat_by_frequency_cm-1": {"0 to 50": 20, "50 to 100": 39, "100 to 150": 14, "150 to 200": 6, "200 to 250": 7, "250 to 300": 5, "300 to 350": 3, "350 to 400": 2, "over 400": 4}, "percent_of_heat_by_branch": {"1": 18, "2": 28, "3": 24, "4": 4, "5": 2, "6": 1, "7 to 39": 23}, "modes_that_carry_the_most_heat": [{"branch": 3, "at": "q = (0, 1/9, 0)", "equivalent_wavevectors": 2, "frequency_cm-1": 57, "speed_km_per_s": 8.6, "lifetime_ps": 66, "percent_of_heat": 4.8}, {"branch": 3, "at": "q = (1/5, 1/9, −1/7)", "equivalent_wavevectors": 4, "frequency_cm-1": 66, "speed_km_per_s": 7.8, "lifetime_ps": 29, "percent_of_heat": 3.4}, {"branch": 3, "at": "q = (1/5, 1/9, 0)", "equivalent_wavevectors": 4, "frequency_cm-1": 73, "speed_km_per_s": 7.5, "lifetime_ps": 24, "percent_of_heat": 2.8}, {"branch": 2, "at": "q = (0, 1/9, 0)", "equivalent_wavevectors": 2, "frequency_cm-1": 30, "speed_km_per_s": 4.6, "lifetime_ps": 130, "percent_of_heat": 2.7}, {"branch": 2, "at": "q = (0, 0, 1/7)", "equivalent_wavevectors": 2, "frequency_cm-1": 41, "speed_km_per_s": 4.5, "lifetime_ps": 82, "percent_of_heat": 2.1}, {"branch": 3, "at": "q = (0, 1/9, 1/7)", "equivalent_wavevectors": 4, "frequency_cm-1": 81, "speed_km_per_s": 7.1, "lifetime_ps": 18, "percent_of_heat": 1.8}, {"branch": 2, "at": "q = (1/5, 0, −1/7)", "equivalent_wavevectors": 2, "frequency_cm-1": 28, "speed_km_per_s": 4.9, "lifetime_ps": 60, "percent_of_heat": 1.7}, {"branch": 1, "at": "q = (1/5, 1/9, 0)", "equivalent_wavevectors": 4, "frequency_cm-1": 40, "speed_km_per_s": 3.9, "lifetime_ps": 49, "percent_of_heat": 1.5}], "heat_capacity_weighted_anharmonic_linewidth_percent_of_frequency": 1.1, "cubic_forces_at_classical_thermal_displacements_percent_of_harmonic": 14, "four_phonon_percent_of_heat_carrying_phonons_scattering": 6, "tunnelling_percent_of_conductivity": 3}, "ground_state": {"method": "r²SCAN+U", "program": "dft", "energy_above_hull_meV_per_atom": 61, "magnetic_order": "ferrimagnetic"}, "notes_on_the_results": {"notes": ["The direction of the lowest principal value lies 7° from a.", "The conductivity would be 7% higher without four-phonon scattering, and unchanged in the relaxation-time approximation.", "Our own correction for the longest sound waves, which phono3py's mesh samples poorly, gives 12% of the conductivity.", "The grains' walls are taken to scatter every phonon. The conductivity in grains includes 0.39 W/(m K) of tunnelling, which was calculated again with the walls' scattering added to the modes' widths. The values by axis within one grain include tunnelling.", "By the fitted force constants, the lowest optical mode at Γ is 124 cm⁻¹, moving the atoms mostly along a, with 99% of its kinetic energy on Mn (97% on Mn1); and the lowest mode of the waves that double the cell, at q = (1, 0, 1/2), is 58 cm⁻¹, with 69% of its kinetic energy on Mn (35% on Mn2 and 35% on Mn1) and 31% on O (14% on O3). A mode can be low because its atoms are heavy, so these shares needn't show which atom is held most loosely.", "A separate calculation of its harmonic spectrum, by frozen waves, found no imaginary mode at its own wavevectors.", "The remaining notes are on the crystal's structure and ground state.", "Learned potentials relaxed some other structures of this formula and put them higher, and DFT didn't calculate them, so one may still be lower."]}, "run_times": {"this_property": ["Drawing of randomly displaced supercells: 2 s on 4 vCPUs (AMD EPYC).", "r²SCAN+U single point, 112 runs (spin-polarised): from 16 s (39 atoms, 12 k-points) to 2.5 min (65 atoms, 32 k-points) on 16 vCPUs, summing to 63 min.", "PBEsol+U single point, 4 runs (13 atoms, spin-polarised): from 8 s (45 k-points, light settings) to 14 s (4×4×4 k-mesh) on 4 vCPUs (AMD EPYC), summing to 46 s.", "PBEsol+U single point (13 atoms, 294 k-points, spin-polarised): 11 s on 16 vCPUs (AMD EPYC).", "PBEsol+U search for the lowest filling of the orbitals, 2 runs (13 atoms, 18 k-points, spin-polarised, light settings): 7 to 13 s each on 4 vCPUs (AMD EPYC).", "PBEsol+U relaxation (13 atoms, 4×4×4 k-mesh, spin-polarised, 6 steps): 13 s on 16 vCPUs (AMD EPYC).", "PBEsol+U single point with band energies, 3 runs (13 atoms, 294 k-points, spin-polarised): from 11 s (bands at 15 k-points) to 16 s (bands at 109 k-points) on 16 vCPUs (AMD EPYC), summing to 40 s.", "PBEsol+U DFPT permittivity and Born charges with their ground state (13 atoms, 160 k-points, further k-points of its own for the field's response, spin-polarised): 50 s on 16 vCPUs (AMD EPYC).", "phono3py and FourPhonon, phonon Boltzmann transport with three-phonon scattering and randomly sampled four-phonon processes, after a fit of force constants to given forces (13 atoms, 630 three-phonon q-points): 7.6 min on 16 vCPUs (AMD EPYC).", "Together these used 19 vCPU-hours."]}}